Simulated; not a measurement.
{"formula": "NbCrRuZn", "space_group": "F-43m", "property": "plasma frequency and Fermi velocity", "method": {"name": "r²SCAN", "program": "The DFT code and BoltzTraP2 26.3.1", "known_error": "In our tests on 28 metals, its plasma frequencies missed the measured ones by 13% in the median and were mostly too high, most of all in the magnets Fe and FeSn, at 1.7 and 2.6 times the measured."}, "notes": ["BoltzTraP2 interpolated the bands from 1903 irreducible k-points. The sums over the Fermi surface are at 300 K, without spin–orbit coupling. The plasma frequency is Drude's, unscreened. All electrons are taken to have one mean free path λ, which isn't calculated. Correlations that make electrons heavier are left out.", "These are the figures of the magnetic order that is given, and can change much with that order.", "The remaining notes are on the crystal's structure and ground state.", "r²SCAN puts the magnetic metals Cr, Fe and Co too low in energy beside many of their compounds, so one that has been made can seem unstable, most of all where that element is among its competing phases.", "r²SCAN can give a metal moments that are too large, or that the real one lacks, and can choose the wrong order."], "caution": "Some of these results are doubtful; see the notes after them.", "values": {"plasma_frequency_eV": 0.85, "rms_fermi_velocity_1e5_m_per_s": 2.84, "resistivity_times_mean_free_path_1e-16_ohm_m2": 220, "spin_polarisation_of_current_percent": 42}, "structure": {"cell": {"a": 6.159}, "sites": [["Nb", "4a", 0, 0, 0], ["Cr", "4c", 0.25, 0.25, 0.25], ["Ru", "4d", 0.75, 0.75, 0.75], ["Zn", "4b", 0.5, 0.5, 0.5]], "relaxed_in": "r²SCAN", "starting_structure": "a calculated one from the Open Quantum Materials Database"}, "ground_state": {"method": "r²SCAN", "program": "dft", "energy_above_hull_meV_per_atom": 25, "magnetic_order": "ferromagnetic"}, "notes_on_the_results": {"notes": ["The mean plasma frequency is 0.72 eV for the majority spin and 0.46 eV for the minority spin, which add in squares. In these sums the two spins have 0.01 and 0.04 states per eV and atom, with root-mean-square velocities of 4.45 and 1.81 × 10⁵ m/s. With one relaxation time, the current's spin polarisation is 42%, in favour of the majority spin.", "In this method it has few carriers, whose number rests on a slight overlap of the bands, so these figures are only rough."]}, "run_times": {"this_property": ["r²SCAN single point with band energies, 7 runs (4 atoms, 15×15×15 k-mesh, spin-polarised): from 21 s (bands at 56 k-points) to 46 s (bands at 320 k-points) on 4 vCPUs, summing to 3.9 min.", "r²SCAN single point with band energies, 3 runs (4 atoms, 15×15×15 k-mesh, spin-polarised): from 13 s (bands at 752 k-points) to 20 s (bands at 951 k-points) on 16 vCPUs, summing to 48 s.", "BoltzTraP2, band interpolation and Boltzmann transport, 5 runs (4 atoms, 8 bands): from 5 s (286 irreducible k-points) to 48 s (1,903 irreducible k-points) on 4 vCPUs (Intel Xeon), summing to 80 s.", "Together these used 34 vCPU-minutes."]}}